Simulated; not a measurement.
{"material": "amorphous SiO₂/largely crystalline HfO₂ with an oxide layer of 50% Sc and 50% V", "family": "dipole layers between amorphous silica and largely crystalline hafnia", "design": {"dopant": "Sc", "codopant": "V", "share": 50}, "added_cations_1e14_per_cm2": {"Sc": 3.63, "V": 3.63}, "method": "Learned potentials made this structure. NEP89 quenched the two films, and PET-MAD relaxed them, and then, with every mass set to 25 u, melted the middle of the stack at 5000 K, held it at 3200 K for 4.5 ps, cooled it to 1400 K in 9 ps and then to 100 K, and relaxed it. r²SCAN at 500 eV (PAW, Γ point, dipole correction) then relaxed it for up to 12 steps, towards 0.12 eV/Å. Atoms tagged 0 stayed where the potentials put them, and those tagged 2 moved as one body. The undoped stacks' and crystalline oxides' values were calculated beforehand in the DFT code, with the same PAW files. A threshold shift is the vacuum step of a blank, which is the same stack with a layer of HfO₂, less this stack's.", "check_against_measurements": "This method missed its check: for six elements, differences between mean shifts were 0.32 V off, where 0.25 was allowed and predicting no change gives 0.44. That supports a large change's direction, and not its size. The other quantities are unchecked. Measured with Sc alone, in other stacks: −0.05 V for a whole film of its oxide, with fixed charge taken out (Adachi et al., ECS Transactions 11(4), 157, 2007). No measured shift was compared for V.", "limits": "There is no silicon channel, gate metal or fixed charge, and the layer was put at the interface by hand. The potentials have no explicit long-range electrostatics. PET-MAD's energies favour large dipoles more than r²SCAN's do, so it probably exaggerates differences between layers. The slab's free faces can set its gap. The melt's height is fixed by an assumed volume for each oxide, which the added thickness mostly repeats.", "note": "This is one small glass. Its step scatters from glass to glass by 0.6 to 1.2 V, depending on the layer, so only the mean of many is a prediction. A state's shares are as the DFT code divides it among the atoms, and another division would give other shares.", "zero_of_the_shifts": "The blank only adds HfO₂ to HfO₂, which should shift nothing, yet its vacuum step lies 0.26 ± 0.05 V from that of the stack with no layer, for an unknown cause. So the zero of these shifts is unsure by about that much, and those from the blank were mostly more negative than the measured ones. This layer's mean shift is negative from the blank and positive from the stack with no layer, so the calculation doesn't show which way it moves a threshold.", "threshold_shift_of_all_cells_V": {"mean": -0.174, "standard_error": 0.071, "cells": 126, "mean_from_the_stack_with_no_layer": 0.092}, "r2SCAN": {"vacuum_step_hafnia_less_silica_eV": -2.449, "slab_gap_eV": 1.226, "highest_filled_state_shares": {"O": 0.94, "Si": 0.03, "Hf": 0.0, "V": 0.01, "Sc": 0.02}, "lowest_empty_state_shares": {"O": 0.25, "Si": 0.0, "Hf": 0.03, "V": 0.72, "Sc": 0.0}, "threshold_shift_V": 0.809, "largest_force_left_eV_per_angstrom": 0.071, "dopants": {"Sc": {"effective_coordination_number": 4.66, "oxygen_bond_angstrom": 2.053, "share_of_its_oxygens_on_Si": 0.44, "share_of_its_oxygens_on_Hf": 0.44}, "V": {"effective_coordination_number": 4.21, "oxygen_bond_angstrom": 1.731, "share_of_its_oxygens_on_Si": 0.07, "share_of_its_oxygens_on_Hf": 0.53}}, "Si_O_Si_bridges": 44, "oxygens_on_one_Si": 8, "O_O_bonds": 0}, "HSE06_on_that_structure": {"vacuum_step_hafnia_less_silica_eV": -2.636, "slab_gap_eV": 2.319}, "structure_from_the_learned_potentials": {"cell_angstrom": [10.5, 10.5, 29.0], "elements": "O O Si O Si O Si O O O O Si O Si O O Si O O O O O O Si O O O O Si O O O Si Si Si O O Si O O Si O Si O O Si Si O O Si O Si Si O Si Si O O O O O O O O O O O Si O O Si Si O O Hf Hf O O O Hf Hf O O O O Hf Hf O Hf O Hf Hf O O O O O O O Hf Hf O O O O O O O O O Hf Hf O O O Hf Hf O O Hf O Hf O O O O Hf O Hf Hf O Hf Hf O O O O O Hf O Hf O O O O O O O V O O O V O O Sc V O Sc O Sc V O O O Sc O O", "tags": "000011001110110101010000001100001000010110110011101011110100011001001010111221221112122122212111212211112111122112121222212221112221122212121221111111111111111111111111", "positions_angstrom": [[2.664, 7.051, 7.352], [5.564, 3.476, 7.824], [6.219, 0.589, 6.854], [2.446, 10.055, 8.764], [3.873, 4.533, 12.55], [7.23, 9.727, 9.888], [6.163, 3.412, 6.323], [1.375, 8.033, 5.319], [0.431, 10.076, 10.226], [0.114, 2.949, 12.21], [0.522, 9.94, 12.853], [8.824, 4.387, 7.141], [4.61, 5.716, 11.681], [5.761, 2.734, 11.298], [7.292, 1.156, 7.966], [1.466, 6.831, 17.051], [5.41, 6.345, 5.83], [6.831, 5.531, 12.795], [6.736, 7.254, 5.52], [1.314, 7.755, 9.631], [0.376, 8.959, 7.571], [8.032, 5.595, 7.821], [9.531, 3.603, 8.382], [0.558, 3.048, 8.404], [3.46, 4.846, 8.402], [6.916, 9.828, 6.119], [3.63, 5.039, 14.042], [6.022, 1.361, 10.472], [0.179, 8.973, 5.973], [4.008, 6.889, 5.136], [3.392, 2.081, 8.424], [5.607, 4.732, 5.506], [1.484, 2.768, 11.422], [7.649, 8.38, 6.311], [3.836, 6.4, 8.279], [9.908, 4.815, 6.001], [5.872, 1.86, 5.857], [9.475, 9.86, 13.378], [5.21, 6.528, 7.428], [3.805, 7.216, 9.693], [1.428, 10.231, 11.534], [7.77, 8.082, 7.922], [6.147, 6.285, 11.544], [8.579, 7.504, 10.163], [9.162, 8.438, 5.674], [3.307, 0.58, 7.801], [7.717, 6.77, 8.946], [7.124, 7.3, 16.304], [9.109, 0.881, 13.894], [0.934, 4.253, 5.895], [2.565, 3.875, 11.868], [4.21, 3.451, 8.687], [7.345, 0.82, 9.61], [8.558, 9.518, 12.086], [1.065, 9.223, 8.987], [7.732, 8.658, 10.994], [0.987, 2.714, 5.274], [4.812, 3.504, 10.212], [1.383, 4.032, 7.425], [1.86, 5.415, 5.262], [4.829, 0.07, 7.55], [1.205, 3.023, 9.844], [8.658, 1.446, 10.268], [2.594, 0.757, 6.346], [7.766, 3.491, 6.342], [7.191, 3.001, 12.077], [0.278, 0.039, 5.466], [2.464, 6.873, 5.732], [6.574, 6.047, 9.922], [0.528, 1.597, 7.655], [2.558, 7.65, 10.662], [1.073, 1.298, 6.125], [10.225, 7.016, 12.746], [4.768, 5.528, 17.995], [8.658, 5.004, 19.623], [2.546, 8.687, 23.444], [1.076, 8.69, 22.05], [7.956, 1.331, 17.838], [9.047, 8.698, 21.843], [2.548, 1.685, 23.443], [8.826, 8.655, 19.741], [10.288, 10.269, 20.017], [7.654, 6.918, 19.646], [1.4, 10.438, 23.864], [7.74, 10.474, 20.092], [2.547, 5.183, 23.441], [10.464, 3.436, 22.328], [10.219, 5.318, 18.35], [7.801, 5.188, 23.428], [3.845, 6.936, 23.813], [5.21, 6.937, 22.338], [3.897, 1.76, 19.686], [3.844, 10.436, 23.819], [5.02, 3.474, 20.252], [9.599, 6.29, 15.886], [5.038, 10.477, 20.221], [9.047, 1.687, 21.846], [5.321, 1.723, 18.161], [1.079, 5.186, 22.045], [5.208, 10.437, 22.34], [3.887, 5.042, 19.711], [7.55, 2.559, 15.673], [2.25, 9.429, 16.732], [10.228, 7.01, 20.244], [3.793, 8.691, 21.858], [8.784, 4.291, 14.191], [7.406, 5.043, 17.935], [2.598, 3.232, 19.424], [1.668, 7.796, 14.438], [6.322, 8.688, 22.044], [5.211, 3.436, 22.337], [0.982, 3.644, 18.169], [10.211, 3.437, 20.15], [6.325, 1.685, 22.051], [0.89, 5.077, 14.192], [10.466, 6.937, 22.326], [3.785, 8.847, 19.715], [9.098, 6.94, 23.796], [6.654, 10.435, 23.862], [7.8, 8.688, 23.429], [9.05, 5.189, 21.843], [6.323, 6.909, 18.005], [1.4, 3.437, 23.864], [9.096, 10.44, 23.806], [3.796, 1.684, 21.857], [2.689, 0.207, 19.149], [0.854, 10.114, 18.165], [10.216, 3.419, 16.323], [7.802, 1.686, 23.434], [10.462, 10.44, 22.331], [3.845, 3.433, 23.813], [6.463, 10.492, 18.589], [9.088, 1.675, 19.649], [6.325, 5.188, 22.043], [6.655, 3.441, 23.859], [1.403, 6.934, 23.859], [4.646, 6.96, 20.193], [9.095, 3.439, 23.799], [8.91, 8.204, 16.347], [3.796, 5.183, 21.857], [6.699, 3.186, 17.353], [1.078, 1.688, 22.049], [6.656, 6.939, 23.857], [5.197, 8.784, 18.291], [2.632, 9.112, 11.413], [2.048, 1.23, 11.603], [1.982, 5.705, 19.437], [2.196, 6.588, 11.845], [0.873, 6.827, 18.835], [0.244, 1.679, 18.244], [9.971, 10.224, 16.629], [7.753, 3.199, 19.523], [1.138, 6.571, 13.257], [4.923, 3.208, 12.69], [10.134, 8.256, 18.14], [8.935, 2.041, 12.09], [2.375, 7.881, 16.039], [2.383, 4.094, 16.918], [9.224, 1.522, 16.018], [7.742, 9.01, 17.992], [3.865, 5.036, 16.007], [9.977, 4.792, 15.199], [6.459, 7.895, 11.689], [9.124, 8.814, 14.528], [5.594, 4.05, 15.856], [6.721, 3.989, 13.993], [3.892, 7.21, 16.035], [1.905, 8.275, 19.2]]}, "structure_after_r2SCAN": {"cell_angstrom": [10.5, 10.5, 29.0], "elements": "O O Si O Si O Si O O O O Si O Si O O Si O O O O O O Si O O O O Si O O O Si Si Si O O Si O O Si O Si O O Si Si O O Si O Si Si O Si Si O O O O O O O O O O O Si O O Si Si O O Hf Hf O O O Hf Hf O O O O Hf Hf O Hf O Hf Hf O O O O O O O Hf Hf O O O O O O O O O Hf Hf O O O Hf Hf O O Hf O Hf O O O O Hf O Hf Hf O Hf Hf O O O O O Hf O Hf O O O O O O O V O O O V O O Sc V O Sc O Sc V O O O Sc O O", "tags": "000011001110110101010000001100001000010110110011101011110100011001001010111221221112122122212111212211112111122112121222212221112221122212121221111111111111111111111111", "positions_angstrom": [[2.664, 7.051, 7.352], [5.564, 3.476, 7.824], [6.219, 0.589, 6.854], [2.446, 10.055, 8.764], [3.895, 4.526, 12.447], [7.189, 9.719, 9.829], [6.163, 3.412, 6.323], [1.375, 8.033, 5.319], [0.44, 10.077, 10.217], [0.178, 2.84, 12.229], [0.546, 9.946, 12.818], [8.824, 4.387, 7.141], [4.653, 5.706, 11.61], [5.766, 2.721, 11.256], [7.292, 1.156, 7.966], [1.557, 6.734, 16.793], [5.41, 6.345, 5.83], [6.858, 5.57, 12.768], [6.736, 7.254, 5.52], [1.318, 7.761, 9.612], [0.376, 8.959, 7.571], [8.032, 5.595, 7.821], [9.531, 3.603, 8.382], [0.558, 3.048, 8.404], [3.46, 4.846, 8.402], [6.916, 9.828, 6.119], [3.592, 5.071, 13.908], [6.015, 1.345, 10.45], [0.179, 8.973, 5.973], [4.008, 6.889, 5.136], [3.392, 2.081, 8.424], [5.607, 4.732, 5.506], [1.523, 2.714, 11.396], [7.649, 8.38, 6.311], [3.836, 6.4, 8.279], [9.908, 4.815, 6.001], [5.872, 1.86, 5.857], [9.484, 9.835, 13.254], [5.21, 6.528, 7.428], [3.842, 7.253, 9.665], [1.459, 10.222, 11.502], [7.77, 8.082, 7.922], [6.177, 6.3, 11.505], [8.598, 7.504, 10.135], [9.162, 8.438, 5.674], [3.307, 0.58, 7.801], [7.731, 6.768, 8.922], [7.121, 7.182, 16.068], [9.087, 0.833, 13.803], [0.934, 4.253, 5.895], [2.597, 3.839, 11.792], [4.21, 3.451, 8.687], [7.337, 0.81, 9.586], [8.58, 9.562, 11.951], [1.066, 9.231, 8.971], [7.728, 8.662, 10.92], [0.987, 2.714, 5.274], [4.813, 3.505, 10.203], [1.383, 4.032, 7.425], [1.86, 5.415, 5.262], [4.829, 0.07, 7.55], [1.194, 2.999, 9.842], [8.65, 1.432, 10.249], [2.594, 0.757, 6.346], [7.766, 3.491, 6.342], [7.196, 3.024, 11.996], [0.278, 0.039, 5.466], [2.464, 6.873, 5.732], [6.596, 6.051, 9.899], [0.528, 1.597, 7.655], [2.581, 7.66, 10.606], [1.073, 1.298, 6.125], [10.239, 6.927, 12.528], [4.746, 5.486, 17.745], [8.685, 4.935, 19.348], [2.578, 8.596, 23.152], [1.108, 8.599, 21.759], [7.973, 1.224, 17.583], [9.079, 8.607, 21.551], [2.58, 1.594, 23.152], [8.858, 8.566, 19.463], [10.313, 10.172, 19.739], [7.686, 6.842, 19.396], [1.433, 10.347, 23.573], [7.762, 10.386, 19.826], [2.579, 5.092, 23.15], [10.496, 3.345, 22.036], [10.234, 5.246, 18.064], [7.833, 5.097, 23.136], [3.877, 6.844, 23.522], [5.242, 6.846, 22.046], [3.917, 1.66, 19.406], [3.876, 10.345, 23.527], [5.055, 3.387, 19.95], [9.62, 6.195, 15.642], [5.072, 10.383, 19.943], [9.079, 1.596, 21.554], [5.331, 1.612, 17.887], [1.111, 5.094, 21.753], [5.24, 10.346, 22.049], [3.889, 4.941, 19.44], [7.591, 2.558, 15.487], [2.301, 9.367, 16.494], [10.255, 6.915, 19.963], [3.825, 8.6, 21.566], [8.837, 4.178, 13.941], [7.383, 4.97, 17.723], [2.617, 3.122, 19.189], [1.644, 7.763, 14.224], [6.355, 8.597, 21.753], [5.243, 3.345, 22.046], [0.994, 3.551, 17.929], [10.24, 3.352, 19.87], [6.357, 1.594, 21.76], [0.931, 4.984, 13.998], [10.498, 6.846, 22.035], [3.809, 8.761, 19.433], [9.13, 6.849, 23.504], [6.686, 10.344, 23.571], [7.832, 8.597, 23.138], [9.083, 5.098, 21.551], [6.328, 6.832, 17.773], [1.432, 3.346, 23.573], [9.128, 10.349, 23.514], [3.829, 1.593, 21.566], [2.718, 0.099, 18.898], [0.882, 10.021, 17.885], [10.251, 3.336, 16.105], [7.834, 1.595, 23.142], [10.494, 10.349, 22.039], [3.877, 3.342, 23.522], [6.487, 10.393, 18.315], [9.112, 1.575, 19.369], [6.357, 5.097, 21.752], [6.688, 3.35, 23.567], [1.435, 6.843, 23.567], [4.692, 6.87, 19.919], [9.127, 3.348, 23.507], [8.904, 8.078, 16.1], [3.829, 5.092, 21.566], [6.698, 3.101, 17.143], [1.111, 1.597, 21.757], [6.688, 6.848, 23.566], [5.204, 8.705, 18.01], [2.645, 9.086, 11.41], [2.13, 1.196, 11.557], [1.972, 5.574, 19.172], [2.249, 6.524, 11.723], [0.903, 6.725, 18.532], [0.274, 1.577, 17.984], [9.995, 10.133, 16.392], [7.799, 3.106, 19.248], [1.144, 6.492, 13.076], [4.944, 3.206, 12.652], [10.163, 8.151, 17.863], [8.939, 2.057, 12.046], [2.433, 7.831, 15.774], [2.413, 4.001, 16.719], [9.255, 1.457, 15.827], [7.759, 8.912, 17.734], [3.867, 4.991, 15.833], [10.01, 4.694, 14.962], [6.467, 7.915, 11.65], [9.094, 8.712, 14.308], [5.573, 3.969, 15.691], [6.73, 3.978, 13.886], [3.956, 7.198, 15.757], [1.93, 8.156, 18.947]]}, "run_times": ["melt and quench of 2 cells with the learned potential PET-MAD, 64 runs (168 atoms): 1,994 to 5,073 s each on 4 vCPUs (AMD EPYC, Intel Xeon).", "r²SCAN relaxation, 128 runs (168 atoms): 128 to 999 s each on 16 vCPUs (AMD EPYC, Intel Xeon).", "HSE06 single point, 4 runs (168 atoms): 721 to 1,553 s each on 16 vCPUs (AMD EPYC, Intel Xeon)."]}